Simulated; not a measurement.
{"fragment": "HiPr-amd", "formula": "C8H18N2", "abbreviations": {"HiPr-amd": "N,N'-diisopropylacetamidine, C8H18N2"}, "face": "θ-CuAl₂(001)", "about": "Part of a network of reactions for the thermal atomic layer deposition of CuAl2 on itself. The slab was cut from the crystal at rev-vdW-DF2's lattice (a = 6.044, c = 4.870 Å), and is 7.1 Å thick, with its lowest 55% of atoms held and Al outermost. In rev-vdW-DF2 it had the lowest surface energy of 29 endings of 9 low-index faces that aren't polar, each in its smallest cell, at chemical potentials midway between those of the film's equilibria with its two neighbouring solids. In rev-vdW-DF2's tests of this slab with Cl, CO and an adatom, a finer k-mesh than the energies' moved an energy of adsorption by up to 0.07 eV (5.8%), a wider cell (where the site was the same) by 0.02 eV (1.8%), and more held layers by 0.10 eV (8.0%), where the percentages are of those energies' mean size. The film is taken to be this form of the crystal, though it may grow in another, or be amorphous.", "method": "Plane-wave PAW DFT. rev-vdW-DF2 made the structures and vibrations, from starts that learned potentials proposed, and r²SCAN+rVV10, optB88-vdW and RPBE are single points on those structures. optB88-vdW is close kin to rev-vdW-DF2, so their agreement shows little, and RPBE has no dispersion, so it binds large fragments too weakly. A star marks what is adsorbed. Each fragment is alone in its cell on a clean face, where a film that grows is crowded and rough. Energies are electronic, with no zero-point energy unless they say so. The slab is Al80Cu30, with its lowest 60 atoms held, in a cell of 1.83 nm² by 25 Å, with a dipole correction. Its k-mesh is 2×2 shifted for structures and 3×3 for energies, which are extrapolated from a Gaussian smearing of 0.2 eV. Each energy had a search for lower electronic states. rev-vdW-DF2's also tested for a magnet, and the other methods have spin only where it found one. Free molecules and solids were relaxed in rev-vdW-DF2 too, in cells and meshes of their own, and each method has one cutoff for them and the slab. Atoms count as bonded within 1.22 times the sum of their covalent radii plus 0.1 Å, and hollows of different stacking aren't told apart. Wavenumbers are with the slab held still, so by the reduced mass the stretch of a bond to one of its atoms is too low, by up to about half where that atom is much the lighter.", "search": "The learned potential PET-MAD relaxed 112 starts, which were made by docking it at random sites. It then tried 96 changes to the lowest. Another learned potential relaxed 144 more starts. DFT relaxed 4 of the proposed structures.", "known_errors": ["Against 9 binding energies of H, O and small molecules on Ru, Rh and Ir, derived from measurements, the mean absolute error was 0.33 eV (29% of the mean size) in rev-vdW-DF2, 0.49 (43%) in r²SCAN+rVV10, 0.33 (29%) in optB88-vdW and 0.29 (25%) in RPBE. In rev-vdW-DF2, all of them were too strong. RPBE's error is mostly that of NH₃ and two alkanes, which it binds too weakly or not at all. In rev-vdW-DF2, 7 differences between them of over 0.2 eV (0.61 on average) were 25% off, and 100% had the right sign. So rev-vdW-DF2 missed our pass mark (0.2 eV and 25%, with differences under 50% off and 85% right in sign). Trends between faces are barely tested. No measured case had a halogen, a precursor or a large ligand, or was on Mo or a compound.", "A random 75 early fragments were searched again, about three times as hard and from another seed. In rev-vdW-DF2 that found a state over 0.1 eV lower (3% of a mean formation energy) in 6 of them, by at most 0.8 eV. The larger ones among them had had about 50 to 65 starts on PET-MAD, where later ones have 112."], "first_starts_that_became_something_else_on_PET-MAD": {"CH3CH(CH3)NCCH3* + CH3CH(CH3)NH*": 2}, "adsorption_energy_eV": {"reaction": "HiPr-amd(g) → HiPr-amd*", "rev-vdW-DF2": -1.85, "r²SCAN+rVV10": -2.01, "optB88-vdW": -2.02, "RPBE": -0.01, "range": "2.01 eV, 137% of their mean size (0.17 eV without RPBE)", "signs": "too near zero to tell"}, "formation_energy_eV": {"reaction": "8 CH4(g) + 2 NH3(g) → HiPr-amd* + 10 H2(g)", "rev-vdW-DF2": 4.84, "r²SCAN+rVV10": 5.59, "optB88-vdW": 4.61, "RPBE": 8.24, "range": "3.63 eV, 62% of their mean size (0.98 eV without RPBE)", "signs": "agree"}, "desorption": {"about": "Whole, by detailed balance with an ideal gas, assuming that every collision sticks with no barrier, on 15 sites a nm². It may react sooner. The adsorbate's atoms vibrate harmonically on a rigid slab, with imaginary modes and those under 50 cm⁻¹ raised to that, which understates the entropy of what is loosely bound.", "°C": [200, 300, 400], "rev-vdW-DF2_zero_point_change_on_adsorbing_eV": 0.04, "free_energy_of_adsorption_at_10_Pa_eV": {"rev-vdW-DF2": [-0.2, 0.15, 0.48], "r²SCAN+rVV10": [-0.36, -0.01, 0.32], "optB88-vdW": [-0.36, -0.02, 0.32]}, "log10_rate_constant_per_s": {"rev-vdW-DF2": [1.7, 5.1, 7.4], "r²SCAN+rVV10": [0.0, 3.7, 6.2], "optB88-vdW": [0.0, 3.6, 6.1], "range": [1.7, 1.5, 1.3]}, "unbound_at_this_structure_or_too_weakly_bound_for_a_rate_in": ["RPBE"]}, "in_rev-vdW-DF2": {"bonded": "C to 1 Al; N to 2 Al; N to 1 Al", "bonds_to_the_slab_Å": {"C5–Al(s)": [2.07], "N6–Al(s)": [1.99, 2.19], "N17–Al(s)": [2.13]}, "own_bonds_Å": {"C1–C5": 1.53, "C5–N6": 1.49, "N6–C7": 1.51, "C7–C9": 1.53, "C7–C13": 1.53, "C5–N17": 1.58, "N17–C19": 1.51, "C19–C21": 1.52, "C19–C25": 1.53}, "bader_charge_e": -1.7, "bader_charges_e": {"C1": 0.01, "C5": -0.06, "N6": -1.44, "C7": 0.28, "C9": 0.01, "C13": 0.01, "N17": -1.12, "C19": 0.3, "C21": 0.01, "C25": 0.01}, "work_function_eV": {"clean": 4.06, "with_it": 3.3}, "largest_move_of_a_slab_atom_Å": 0.53, "wavenumbers_cm-1": "59 79 88 107 118 128 161 176 200 209 220 230 249 272 286 306 333 357 379 394 401 442 499 518 601 658 720 750 817 841 898 901 911 921 927 934 975 1031 1056 1069 1102 1106 1117 1147 1151 1163 1291 1303 1314 1344 1347 1347 1358 1366 1370 1383 1418 1423 1427 1432 1436 1442 1447 1450 1455 1460 2856 2912 2920 2922 2926 2928 2948 2982 2983 2986 2991 2998 3003 3008 3013 3019 3023 3321", "poses_and_their_eV_above_it_on_the_structures_mesh": [["C to 1 Al; N to 2 Al; N to 1 Al", 0.0], ["C to 1 Al; N to 1 Al (×2)", 0.01], ["C to 1 Al; N to 2 Al; N to 1 Al", 0.1], ["C to 1 Al; N to 1 Al (×2)", 0.14]], "structure_Å": "C1 0.00 0.00 2.98; H2 -0.68 0.86 3.08; H3 -0.62 -0.87 2.73; H4 0.46 -0.19 3.96; C5 1.00 0.21 1.84; N6 1.81 -1.01 1.54; C7 2.52 -1.77 2.64; H8 3.17 -2.46 2.07; C9 3.44 -0.94 3.53; H10 2.89 -0.23 4.17; H11 4.19 -0.38 2.93; H12 4.01 -1.61 4.20; C13 1.61 -2.67 3.50; H14 2.23 -3.45 3.97; H15 0.86 -3.18 2.89; H16 1.10 -2.12 4.30; N17 1.97 1.42 2.09; H18 2.89 0.98 2.22; C19 1.77 2.26 3.34; H20 1.48 1.57 4.15; C21 0.69 3.31 3.17; H22 -0.25 2.90 2.76; H23 0.46 3.77 4.14; H24 1.03 4.11 2.49; C25 3.11 2.90 3.72; H26 3.89 2.14 3.88; H27 3.45 3.58 2.92; H28 2.99 3.48 4.64; Al(s) -0.04 0.53 0.08; Al(s) 2.93 -0.64 -0.06; Al(s) 0.80 -2.47 0.27; Al(s) 2.34 2.50 0.29"}, "run_times": ["a search for a fragment's poses with the learned potential PET-MAD (138 atoms): 1,601 s on 16 vCPUs (Intel Xeon).", "relaxations with a learned potential, and not DFT (138 atoms): 34 s on one shared H100.", "rev-vdW-DF2 relaxation of a slab, 5 runs (110 to 138 atoms): 31 to 368 s each on 16 vCPUs (AMD EPYC, Intel Xeon).", "rev-vdW-DF2 single point on a slab, with a search for lower electronic states, 4 runs (110 to 138 atoms): 31 to 911 s each on 16 vCPUs (AMD EPYC, Intel Xeon).", "r²SCAN+rVV10 single point on a slab, with a search for lower electronic states, 2 runs (110 to 138 atoms): 165 to 211 s each on 16 vCPUs (AMD EPYC).", "optB88-vdW single point on a slab, with a search for lower electronic states, 2 runs (110 to 138 atoms): 66 to 106 s each on 16 vCPUs (AMD EPYC).", "RPBE single point on a slab, with a search for lower electronic states, 2 runs (110 to 138 atoms): 41 to 76 s each on 16 vCPUs (AMD EPYC).", "rev-vdW-DF2 force constants of an adsorbate by finite differences in the DFT code, 5 runs (138 atoms): 585 to 1,333 s each on 16 vCPUs (AMD EPYC)."]}